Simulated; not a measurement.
{"series": "Loss of H from InHₙEt₃₋ₙ as a radical, in the gas", "what_changes": "the number of H ligands, n", "about": "These values are gathered from the members' own records, and the series may have further members that aren't given here. A pair of members is compared in the methods that have both. The methods disagree on it if two put it in opposite orders, each by more than any stated margin, and it's otherwise too close to tell if one is within that margin. Signs are counted likewise. A percentage is null where the mean size is within the margin. Agreement between methods doesn't show that they're right.", "quantities": [{"quantity": "the reaction's enthalpy at 298 K, in kJ/mol", "methods_and_checks": ["Single points, in Gaussian bases, on PBE0-D3(BJ) structures, with shared vibrational and spin–orbit terms. CCSD(T) is in a triple-zeta basis, with MP2's correction to quadruple zeta. A member may never have been made. The check that follows covers only the members that are marked as within it. On 36 measured main-group bond enthalpies (nearly all to H, halogens or alkyls, and none of them to Ga or In), ωB97M-V is off by a mean of 10 kJ/mol (3.1%), and passes the marks that were set beforehand."], "members": [{"member": "InHEt2", "ωB97M-V": 298.7, "PBE0-D3(BJ)": 281.1, "r²SCAN-D4": 280.9, "ωB97M(2)": 295.6, "CCSD(T)": 294.7}, {"member": "InH2Et", "ωB97M-V": 300.7, "PBE0-D3(BJ)": 284.2, "r²SCAN-D4": 285.0, "ωB97M(2)": 298.3, "CCSD(T)": 297.7}, {"member": "InH3", "ωB97M-V": 303.3, "PBE0-D3(BJ)": 288.2, "r²SCAN-D4": 289.4, "ωB97M(2)": 301.5, "CCSD(T)": 301.3}], "agreement": {"margin": 4.0, "all methods": {"on_each_member's_sign": {"agree": 3, "disagree": 0}, "on_each_pair's_order": {"agree": 1, "disagree": 0, "too_close_to_tell": 2}}, "PBE0-D3(BJ) against ωB97M-V": {"on_each_member's_sign": {"agree": 3, "disagree": 0}, "on_each_pair's_order": {"agree": 1, "disagree": 0, "too_close_to_tell": 2}, "mean_difference": -16.4, "mean_absolute_difference_as_percent_of_the_mean_size": 5.5, "mean_absolute_difference_in_changes_between_members_as_percent_of_their_mean_size": null}, "r²SCAN-D4 against ωB97M-V": {"on_each_member's_sign": {"agree": 3, "disagree": 0}, "on_each_pair's_order": {"agree": 1, "disagree": 0, "too_close_to_tell": 2}, "mean_difference": -15.8, "mean_absolute_difference_as_percent_of_the_mean_size": 5.3, "mean_absolute_difference_in_changes_between_members_as_percent_of_their_mean_size": null}, "ωB97M(2) against ωB97M-V": {"on_each_member's_sign": {"agree": 3, "disagree": 0}, "on_each_pair's_order": {"agree": 1, "disagree": 0, "too_close_to_tell": 2}, "mean_difference": -2.43, "mean_absolute_difference_as_percent_of_the_mean_size": 0.8, "mean_absolute_difference_in_changes_between_members_as_percent_of_their_mean_size": null}, "CCSD(T) against ωB97M-V": {"on_each_member's_sign": {"agree": 3, "disagree": 0}, "on_each_pair's_order": {"agree": 1, "disagree": 0, "too_close_to_tell": 2}, "mean_difference": -3.0, "mean_absolute_difference_as_percent_of_the_mean_size": 1.0, "mean_absolute_difference_in_changes_between_members_as_percent_of_their_mean_size": null}}}, {"quantity": "the length of the bond that breaks, in Å", "methods_and_checks": ["Relaxed in PBE0-D3(BJ), in the DFT code. On 33 measured gas-phase bond lengths, PBE0-D3(BJ) is off by a mean of 0.009 Å (0.5%), and passes the marks that were set beforehand."], "members": [{"member": "InHEt2", "PBE0-D3(BJ)": 1.742}, {"member": "InH2Et", "PBE0-D3(BJ)": 1.735}, {"member": "InH3", "PBE0-D3(BJ)": 1.725}]}]}